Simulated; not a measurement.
{"formula": "ZrS3", "space_group": "P2_1/m", "property": "optical phonons", "units": {"highest phonon at Γ without LO–TO splitting": "cm⁻¹", "highest phonon at Γ with LO–TO splitting": "cm⁻¹", "TO phonon at Γ": "cm⁻¹", "LO phonon at Γ": "cm⁻¹"}, "notes": ["The starting structure is a calculated one from the Materials Project, with 8 atoms in the primitive cell.", "A method without structure_from relaxed the crystal itself. Its time sums all of its runs on this crystal, with any search of magnetic orders. A method with structure_from starts from that ground state, whose runs its time leaves out, and so does one with relaxed_again_from, which then relaxes the crystal by its own method. Runs on elements and free atoms, which many crystals share, are mostly left out too. Machines differ, so like runs' times can differ severalfold. K-points are counted before symmetry."], "notes_on_several_methods": [{"methods": ["B3LYP", "HSE06", "HSE06+D3", "HSEsol", "PBE0", "r²SCAN0", "r²SCANh"], "note": "The force constants come from a coarser k-mesh than usual, and are corrected by the change that r²SCAN shows between the two."}, {"methods": ["B3LYP in our DFT code, on the structure from B3LYP", "HSE06 in our DFT code, on the structure from HSE06", "HSE06+D3 in our DFT code, on the structure from HSE06+D3", "HSEsol in our DFT code, on the structure from HSEsol", "PBE0 in our DFT code, on the structure from PBE0", "r²SCAN0 in our DFT code, on the structure from r²SCAN0", "r²SCANh in our DFT code, on the structure from r²SCANh"], "note": "Those differ slightly, which adds to the error of any difference between the runs, and can by itself fail a check."}], "caution": "Some of these results are doubtful; see the notes after them.", "calculated": {"learned potentials": [{"method": "PET-MAD, harmonic, on a structure that the potential relaxed and DFT didn't", "program": "the learned potential PET-MAD", "relaxed_again_from": "r²SCAN+rVV10", "calculation": "harmonic phonons in a learned potential", "notes": ["PET-MAD learned no dispersion forces, so the low modes that move whole layers, chains or molecules are unsure."], "values": {"highest phonon at Γ without LO–TO splitting": 539}, "vCPU_hours": 0.061, "longest_run": "phonopy, phonon spectrum and thermal properties from given force constants (8 atoms): 2 s on 4 vCPUs (AMD EPYC)"}, {"method": "PET-OMAD, harmonic, on a structure that the potential relaxed and DFT didn't", "program": "the learned potential PET-OMAD", "relaxed_again_from": "r²SCAN+rVV10", "calculation": "harmonic phonons in a learned potential", "notes": ["PET-OMAD learned no dispersion forces, so the low modes that move whole layers, chains or molecules are unsure."], "values": {"highest phonon at Γ without LO–TO splitting": 518}, "vCPU_hours": 0.047, "longest_run": "phonopy, phonon spectrum and thermal properties from given force constants (8 atoms): 2 s on 4 vCPUs (AMD EPYC)"}, {"method": "PET-OMat, harmonic, on a structure that the potential relaxed and DFT didn't", "program": "the learned potential PET-OMat", "relaxed_again_from": "r²SCAN+rVV10", "calculation": "harmonic phonons in a learned potential", "notes": ["PET-OMat learned no dispersion forces, so the low modes that move whole layers, chains or molecules are unsure.", "A mode with * that lies below the lowest calculated one may be the interpolation's own error."], "caution": "Some of these results are doubtful; see the notes after them.", "values": {"highest phonon at Γ without LO–TO splitting": 519}, "vCPU_hours": 0.047, "longest_run": "phonopy, phonon spectrum and thermal properties from given force constants (8 atoms): 2 s on 4 vCPUs (AMD EPYC)", "notes_on_the_results": {"notes": ["Stability: not settled.", "With every imaginary mode taken as a real one of the same size, the sums over the zone give a mean frequency of 227 cm⁻¹, a zero-point energy of 42.1 meV per atom, and at 298 K an entropy of 28.1 and a heat capacity of 22.2 J/(K·mol of atoms)."]}}], "the local density approximation": [{"method": "LDA", "program": "our DFT code", "structure_from": "LDA", "calculation": "lattice dynamics at Γ", "values": {"highest phonon at Γ without LO–TO splitting": 509}, "vCPU_hours": 0.036, "longest_run": "Our DFT code, LDA DFPT Γ-point phonons with their ground state (8 atoms, 150 k-points): 8 s on 16 vCPUs (AMD EPYC)"}, {"method": "LDA", "program": "our DFT code", "structure_from": "LDA", "calculation": "the dielectric response", "qualified_as": {"TO phonon at Γ": "the highest polar mode's", "LO phonon at Γ": "the highest of several in any direction"}, "caution": "Some of these results are doubtful; see the notes after them.", "values": {"highest phonon at Γ with LO–TO splitting": 509, "TO phonon at Γ": 505, "LO phonon at Γ": 509}, "vCPU_hours": 0.11, "longest_run": "Our DFT code, LDA DFPT Γ-point phonons, permittivity and Born charges with their ground state (8 atoms, 150 k-points, further k-points of its own for the field's response): 24 s on 16 vCPUs (AMD EPYC)", "notes_on_the_results": {"notes": ["In LDA, whose gaps are usually too narrow, the least direct gap is only 0.98 eV, so ε∞, which screens the LO–TO splitting, may be too large."]}}], "GGAs": [{"method": "BLYP", "program": "our DFT code", "structure_from": "BLYP", "calculation": "lattice dynamics at Γ", "caution": "Some of these results are doubtful; see the notes after them.", "values": {"highest phonon at Γ without LO–TO splitting": 500}, "vCPU_hours": 0.049, "longest_run": "Our DFT code, BLYP DFPT Γ-point phonons with their ground state (8 atoms, 84 k-points, cell with vacuum): 11 s on 16 vCPUs (AMD EPYC)"}, {"method": "BLYP", "program": "our DFT code", "structure_from": "BLYP", "calculation": "the dielectric response", "qualified_as": {"TO phonon at Γ": "the highest polar mode's", "LO phonon at Γ": "the highest of several in any direction"}, "caution": "Some of these results are doubtful; see the notes after them.", "values": {"highest phonon at Γ with LO–TO splitting": 500, "TO phonon at Γ": 499, "LO phonon at Γ": 500}, "vCPU_hours": 0.076, "longest_run": "Our DFT code, BLYP DFPT Γ-point phonons, permittivity and Born charges with their ground state (8 atoms, 84 k-points, further k-points of its own for the field's response, cell with vacuum): 17 s on 16 vCPUs (AMD EPYC)", "notes_on_the_results": {"notes": ["In BLYP, whose gaps are usually too narrow, the least direct gap is only 1.30 eV, so ε∞, which screens the LO–TO splitting, may be too large."]}}, {"method": "PBE", "program": "our DFT code", "structure_from": "PBE", "calculation": "lattice dynamics at Γ", "values": {"highest phonon at Γ without LO–TO splitting": 519}, "vCPU_hours": 0.2, "longest_run": "Our DFT code, PBE DFPT Γ-point phonons with their ground state (8 atoms, 120 k-points): 45 s on 16 vCPUs (AMD EPYC)"}, {"method": "PBE", "program": "our DFT code", "structure_from": "PBE", "calculation": "the dielectric response", "qualified_as": {"TO phonon at Γ": "the highest polar mode's", "LO phonon at Γ": "the highest of several in any direction"}, "caution": "Some of these results are doubtful; see the notes after them.", "values": {"highest phonon at Γ with LO–TO splitting": 520, "TO phonon at Γ": 517, "LO phonon at Γ": 520}, "vCPU_hours": 0.32, "longest_run": "Our DFT code, PBE DFPT Γ-point phonons, permittivity and Born charges with their ground state (8 atoms, 120 k-points, 384-point k-mesh for the field's response in a reduced basis): 73 s on 16 vCPUs (Intel Xeon)", "notes_on_the_results": {"notes": ["In PBE, whose gaps are usually too narrow, the least direct gap is only 1.17 eV, so ε∞, which screens the LO–TO splitting, may be too large."]}}, {"method": "PBEsol", "program": "our DFT code", "structure_from": "PBEsol", "calculation": "lattice dynamics at Γ", "values": {"highest phonon at Γ without LO–TO splitting": 514}, "vCPU_hours": 0.067, "longest_run": "Our DFT code, PBEsol DFPT Γ-point phonons with their ground state (8 atoms, 150 k-points): 15 s on 16 vCPUs (Intel Xeon)"}, {"method": "PBEsol", "program": "our DFT code", "structure_from": "PBEsol", "calculation": "the dielectric response", "qualified_as": {"TO phonon at Γ": "the highest polar mode's", "LO phonon at Γ": "the highest of several in any direction"}, "caution": "Some of these results are doubtful; see the notes after them.", "values": {"highest phonon at Γ with LO–TO splitting": 515, "TO phonon at Γ": 511, "LO phonon at Γ": 515}, "vCPU_hours": 0.093, "longest_run": "Our DFT code, PBEsol DFPT Γ-point phonons, permittivity and Born charges with their ground state (8 atoms, 150 k-points, further k-points of its own for the field's response): 21 s on 16 vCPUs (AMD EPYC)", "notes_on_the_results": {"notes": ["In PBEsol, whose gaps are usually too narrow, the least direct gap is only 1.07 eV, so ε∞, which screens the LO–TO splitting, may be too large."]}}, {"method": "PBEsol, harmonic, on the crystal relaxed again in that", "program": "our DFT code", "relaxed_again_from": "r²SCAN+rVV10", "calculation": "harmonic phonons", "values": {"highest phonon at Γ without LO–TO splitting": 514, "highest phonon at Γ with LO–TO splitting": 514}, "vCPU_hours": 5.9, "longest_run": "Our DFT code, PBEsol single point (32 atoms, 96 k-points): 44 s on 16 vCPUs (AMD EPYC)", "notes_on_the_results": {"notes": ["The crystal was first relaxed again in that method, from 20.92 to 20.63 Å³ per atom. That method has no dispersion forces, so the low modes that move whole layers, chains or molecules are unsure."]}}, {"method": "revPBE", "program": "our DFT code", "structure_from": "revPBE", "calculation": "lattice dynamics at Γ", "caution": "Some of these results are doubtful; see the notes after them.", "values": {"highest phonon at Γ without LO–TO splitting": 524}, "vCPU_hours": 0.04, "longest_run": "Our DFT code, revPBE DFPT Γ-point phonons with their ground state (8 atoms, 96 k-points): 9 s on 16 vCPUs (AMD EPYC)"}, {"method": "revPBE", "program": "our DFT code", "structure_from": "revPBE", "calculation": "the dielectric response", "qualified_as": {"TO phonon at Γ": "the highest polar mode's", "LO phonon at Γ": "the highest of several in any direction"}, "caution": "Some of these results are doubtful; see the notes after them.", "values": {"highest phonon at Γ with LO–TO splitting": 525, "TO phonon at Γ": 523, "LO phonon at Γ": 525}, "vCPU_hours": 0.1, "longest_run": "Our DFT code, revPBE DFPT Γ-point phonons, permittivity and Born charges with their ground state (8 atoms, 96 k-points, further k-points of its own for the field's response): 23 s on 16 vCPUs (AMD EPYC)", "notes_on_the_results": {"notes": ["In revPBE, whose gaps are usually too narrow, the least direct gap is only 1.23 eV, so ε∞, which screens the LO–TO splitting, may be too large."]}}, {"method": "RPBE", "program": "our DFT code", "structure_from": "RPBE", "calculation": "lattice dynamics at Γ", "caution": "Some of these results are doubtful; see the notes after them.", "values": {"highest phonon at Γ without LO–TO splitting": 526}, "vCPU_hours": 0.11, "longest_run": "Our DFT code, RPBE DFPT Γ-point phonons with their ground state (8 atoms, 96 k-points): 24 s on 16 vCPUs (AMD EPYC)"}, {"method": "RPBE", "program": "our DFT code", "structure_from": "RPBE", "calculation": "the dielectric response", "qualified_as": {"TO phonon at Γ": "the highest polar mode's", "LO phonon at Γ": "the highest of several in any direction"}, "caution": "Some of these results are doubtful; see the notes after them.", "values": {"highest phonon at Γ with LO–TO splitting": 526, "TO phonon at Γ": 524, "LO phonon at Γ": 526}, "vCPU_hours": 0.12, "longest_run": "Our DFT code, RPBE DFPT Γ-point phonons, permittivity and Born charges with their ground state (8 atoms, 96 k-points, further k-points of its own for the field's response): 27 s on 16 vCPUs (AMD EPYC)", "notes_on_the_results": {"notes": ["In RPBE, whose gaps are usually too narrow, the least direct gap is only 1.23 eV, so ε∞, which screens the LO–TO splitting, may be too large."]}}], "GGAs with dispersion forces": [{"method": "BEEF-vdW", "program": "VASP 6.6.1", "structure_from": "BEEF-vdW", "calculation": "lattice dynamics at Γ", "values": {"highest phonon at Γ without LO–TO splitting": 526}}, {"method": "optB86b-vdW", "program": "VASP 6.6.1", "structure_from": "optB86b-vdW", "calculation": "lattice dynamics at Γ", "values": {"highest phonon at Γ without LO–TO splitting": 506}}, {"method": "optB88-vdW", "program": "VASP 6.6.1", "structure_from": "optB88-vdW", "calculation": "lattice dynamics at Γ", "values": {"highest phonon at Γ without LO–TO splitting": 499}}, {"method": "PBE+D3", "program": "our DFT code", "structure_from": "PBE+D3", "calculation": "lattice dynamics at Γ", "values": {"highest phonon at Γ without LO–TO splitting": 514}, "vCPU_hours": 0.13, "longest_run": "Our DFT code, PBE+D3 DFPT Γ-point phonons with their ground state (8 atoms, 150 k-points): 29 s on 16 vCPUs (AMD EPYC)"}, {"method": "PBE+D3", "program": "our DFT code", "structure_from": "PBE+D3", "calculation": "the dielectric response", "qualified_as": {"TO phonon at Γ": "the highest polar mode's", "LO phonon at Γ": "the highest of several in any direction"}, "caution": "Some of these results are doubtful; see the notes after them.", "values": {"highest phonon at Γ with LO–TO splitting": 514, "TO phonon at Γ": 510, "LO phonon at Γ": 514}, "vCPU_hours": 0.25, "longest_run": "Our DFT code, PBE+D3 DFPT Γ-point phonons, permittivity and Born charges with their ground state (8 atoms, 150 k-points, 720-point k-mesh for the field's response in a reduced basis): 57 s on 16 vCPUs (AMD EPYC)", "notes_on_the_results": {"notes": ["In PBE+D3, whose gaps are usually too narrow, the least direct gap is only 1.17 eV, so ε∞, which screens the LO–TO splitting, may be too large."]}}, {"method": "rev-vdW-DF2", "program": "VASP 6.6.1", "structure_from": "rev-vdW-DF2", "calculation": "lattice dynamics at Γ", "values": {"highest phonon at Γ without LO–TO splitting": 504}}, {"method": "revPBE+D3", "program": "our DFT code", "structure_from": "revPBE+D3", "calculation": "lattice dynamics at Γ", "values": {"highest phonon at Γ without LO–TO splitting": 512}, "vCPU_hours": 0.036, "longest_run": "Our DFT code, revPBE+D3 DFPT Γ-point phonons with their ground state (8 atoms, 150 k-points): 8 s on 16 vCPUs (AMD EPYC)"}, {"method": "revPBE+D3", "program": "our DFT code", "structure_from": "revPBE+D3", "calculation": "the dielectric response", "qualified_as": {"TO phonon at Γ": "the highest polar mode's", "LO phonon at Γ": "the highest of several in any direction"}, "caution": "Some of these results are doubtful; see the notes after them.", "values": {"highest phonon at Γ with LO–TO splitting": 512, "TO phonon at Γ": 507, "LO phonon at Γ": 511}, "vCPU_hours": 0.1, "longest_run": "Our DFT code, revPBE+D3 DFPT Γ-point phonons, permittivity and Born charges with their ground state (8 atoms, 150 k-points, further k-points of its own for the field's response): 23 s on 16 vCPUs (AMD EPYC)", "notes_on_the_results": {"notes": ["In revPBE+D3, whose gaps are usually too narrow, the least direct gap is only 1.13 eV, so ε∞, which screens the LO–TO splitting, may be too large."]}}, {"method": "rVV10", "program": "VASP 6.6.1", "structure_from": "rVV10", "calculation": "lattice dynamics at Γ", "values": {"highest phonon at Γ without LO–TO splitting": 498}}, {"method": "vdW-DF-cx", "program": "VASP 6.6.1", "structure_from": "vdW-DF-cx", "calculation": "lattice dynamics at Γ", "values": {"highest phonon at Γ without LO–TO splitting": 507}}, {"method": "vdW-DF2", "program": "VASP 6.6.1", "structure_from": "vdW-DF2", "calculation": "lattice dynamics at Γ", "values": {"highest phonon at Γ without LO–TO splitting": 480}}, {"method": "vdW-DF3-opt2", "program": "VASP 6.6.1", "structure_from": "vdW-DF3-opt2", "calculation": "lattice dynamics at Γ", "values": {"highest phonon at Γ without LO–TO splitting": 503}}], "meta-GGAs": [{"method": "LAK", "program": "VASP 6.6.1", "structure_from": "LAK", "calculation": "lattice dynamics at Γ", "values": {"highest phonon at Γ without LO–TO splitting": 555}}, {"method": "MS2", "program": "VASP 6.6.1", "structure_from": "MS2", "calculation": "lattice dynamics at Γ", "values": {"highest phonon at Γ without LO–TO splitting": 525}}, {"method": "OFR2", "program": "VASP 6.6.1", "structure_from": "OFR2", "calculation": "lattice dynamics at Γ", "values": {"highest phonon at Γ without LO–TO splitting": 516}}, {"method": "revTPSS", "program": "VASP 6.6.1", "structure_from": "revTPSS", "calculation": "lattice dynamics at Γ", "caution": "Some of these results are doubtful; see the notes after them.", "values": {"highest phonon at Γ without LO–TO splitting": 521}}, {"method": "r²SCAN", "program": "our DFT code", "structure_from": "r²SCAN", "calculation": "lattice dynamics at Γ", "values": {"highest phonon at Γ without LO–TO splitting": 541}, "vCPU_hours": 0.053, "longest_run": "Our DFT code, r²SCAN DFPT Γ-point phonons with their ground state (8 atoms, 96 k-points): 12 s on 16 vCPUs (AMD EPYC)"}, {"method": "r²SCAN", "program": "our DFT code", "structure_from": "r²SCAN", "calculation": "the dielectric response", "qualified_as": {"TO phonon at Γ": "the highest polar mode's", "LO phonon at Γ": "the highest of several in any direction"}, "values": {"highest phonon at Γ with LO–TO splitting": 541, "TO phonon at Γ": 538, "LO phonon at Γ": 541}, "vCPU_hours": 0.084, "longest_run": "Our DFT code, r²SCAN DFPT Γ-point phonons, permittivity and Born charges with their ground state (8 atoms, 96 k-points, 96-point k-mesh for the density and further k-points of its own for the field's response): 19 s on 16 vCPUs (AMD EPYC)"}, {"method": "r²SCAN+D3", "program": "our DFT code", "structure_from": "r²SCAN+D3", "calculation": "lattice dynamics at Γ", "values": {"highest phonon at Γ without LO–TO splitting": 541}, "vCPU_hours": 0.23, "longest_run": "Our DFT code, r²SCAN+D3 DFPT Γ-point phonons with their ground state (8 atoms, 96 k-points): 51 s on 16 vCPUs (Intel Xeon)"}, {"method": "r²SCAN+D3", "program": "our DFT code", "structure_from": "r²SCAN+D3", "calculation": "the dielectric response", "qualified_as": {"TO phonon at Γ": "the highest polar mode's", "LO phonon at Γ": "the highest of several in any direction"}, "values": {"highest phonon at Γ with LO–TO splitting": 541, "TO phonon at Γ": 537, "LO phonon at Γ": 541}, "vCPU_hours": 0.084, "longest_run": "Our DFT code, r²SCAN+D3 DFPT Γ-point phonons, permittivity and Born charges with their ground state (8 atoms, 96 k-points, 96-point k-mesh for the density and further k-points of its own for the field's response): 19 s on 16 vCPUs (AMD EPYC)"}, {"method": "r²SCAN+D4", "program": "our DFT code", "structure_from": "r²SCAN+D4", "calculation": "lattice dynamics at Γ", "values": {"highest phonon at Γ without LO–TO splitting": 541}, "vCPU_hours": 0.11, "longest_run": "Our DFT code, r²SCAN+D4 finite-difference Γ-point phonons with their ground state (8 atoms, 96 k-points): 25 s on 16 vCPUs (AMD EPYC)"}, {"method": "r²SCAN+D4", "program": "our DFT code", "structure_from": "r²SCAN+D4", "calculation": "the dielectric response", "qualified_as": {"TO phonon at Γ": "the highest polar mode's", "LO phonon at Γ": "the highest of several in any direction"}, "values": {"highest phonon at Γ with LO–TO splitting": 541, "TO phonon at Γ": 537, "LO phonon at Γ": 541}, "vCPU_hours": 0.19, "longest_run": "Our DFT code, r²SCAN+D4 finite-difference Γ-point phonons with their ground state (8 atoms, 96 k-points): 25 s on 16 vCPUs (AMD EPYC)"}, {"method": "r²SCAN+rVV10", "program": "our DFT code", "structure_from": "r²SCAN+rVV10", "calculation": "lattice dynamics at Γ", "values": {"highest phonon at Γ without LO–TO splitting": 537}, "vCPU_hours": 0.084, "longest_run": "Our DFT code, r²SCAN+rVV10 finite-difference Γ-point phonons with their ground state (8 atoms, 96 k-points): 19 s on 16 vCPUs (AMD EPYC)"}, {"method": "r²SCAN+rVV10", "program": "our DFT code", "structure_from": "r²SCAN+rVV10", "calculation": "the dielectric response", "qualified_as": {"TO phonon at Γ": "the highest polar mode's", "LO phonon at Γ": "the highest of several in any direction"}, "values": {"highest phonon at Γ with LO–TO splitting": 537, "TO phonon at Γ": 533, "LO phonon at Γ": 537}, "vCPU_hours": 0.14, "longest_run": "Our DFT code, r²SCAN+rVV10 finite-difference Γ-point phonons with their ground state (8 atoms, 96 k-points): 19 s on 16 vCPUs (AMD EPYC)"}, {"method": "r²SCAN+rVV10", "program": "VASP 6.6.1", "structure_from": "r²SCAN+rVV10", "calculation": "the dielectric response", "qualified_as": {"TO phonon at Γ": "the highest polar mode's", "LO phonon at Γ": "the highest of several in any direction"}, "notes": ["The repeat took the electronic permittivity from our DFT code, so it doesn't test that."], "values": {"highest phonon at Γ with LO–TO splitting": 533, "TO phonon at Γ": 529, "LO phonon at Γ": 533}}, {"method": "r²SCAN+rVV10, harmonic", "program": "our DFT code", "structure_from": "r²SCAN+rVV10", "calculation": "harmonic phonons", "values": {"highest phonon at Γ without LO–TO splitting": 538, "highest phonon at Γ with LO–TO splitting": 538}, "vCPU_hours": 2.5, "longest_run": "Our DFT code, r²SCAN+rVV10 single point (16 atoms, 72 k-points): 39 s on 16 vCPUs (Intel Xeon)"}, {"method": "r²SCAN-L", "program": "VASP 6.6.1", "structure_from": "r²SCAN-L", "calculation": "lattice dynamics at Γ", "values": {"highest phonon at Γ without LO–TO splitting": 523}}, {"method": "SCAN", "program": "VASP 6.6.1", "structure_from": "SCAN", "calculation": "lattice dynamics at Γ", "values": {"highest phonon at Γ without LO–TO splitting": 532}}], "hybrid functionals": [{"method": "B3LYP", "program": "our DFT code", "structure_from": "B3LYP", "calculation": "lattice dynamics at Γ", "caution": "Some of these results are doubtful; see the notes after them.", "values": {"highest phonon at Γ without LO–TO splitting": 536}, "vCPU_hours": 5.6, "longest_run": "Our DFT code, B3LYP DFPT Γ-point phonons with their ground state (8 atoms, 32 k-points): 10 min on 32 vCPUs (AMD EPYC)"}, {"method": "B3LYP", "program": "our DFT code", "structure_from": "B3LYP", "calculation": "the dielectric response", "qualified_as": {"TO phonon at Γ": "the highest polar mode's", "LO phonon at Γ": "the highest of several in any direction"}, "caution": "Some of these results are doubtful; see the notes after them.", "values": {"highest phonon at Γ with LO–TO splitting": 536, "TO phonon at Γ": 535, "LO phonon at Γ": 536}, "vCPU_hours": 6.8, "longest_run": "Our DFT code, B3LYP DFPT Γ-point phonons with their ground state (8 atoms, 32 k-points): 10 min on 32 vCPUs (AMD EPYC)"}, {"method": "HSE06", "program": "our DFT code", "structure_from": "HSE06", "calculation": "lattice dynamics at Γ", "values": {"highest phonon at Γ without LO–TO splitting": 558}, "vCPU_hours": 0.56, "longest_run": "Our DFT code, HSE06 DFPT Γ-point phonons with their ground state (8 atoms, 40 k-points): 1.8 min on 16 vCPUs (AMD EPYC)"}, {"method": "HSE06", "program": "our DFT code", "structure_from": "HSE06", "calculation": "the dielectric response", "qualified_as": {"TO phonon at Γ": "the highest polar mode's", "LO phonon at Γ": "the highest of several in any direction"}, "values": {"highest phonon at Γ with LO–TO splitting": 559, "TO phonon at Γ": 556, "LO phonon at Γ": 559}, "vCPU_hours": 2.6, "longest_run": "Our DFT code, HSE06 DFPT permittivity and Born charges with their ground state (8 atoms, 48 k-points): 6.5 min on 16 vCPUs (AMD EPYC)"}, {"method": "HSE06+D3", "program": "our DFT code", "structure_from": "HSE06+D3", "calculation": "lattice dynamics at Γ", "values": {"highest phonon at Γ without LO–TO splitting": 557}, "vCPU_hours": 0.52, "longest_run": "Our DFT code, HSE06+D3 DFPT Γ-point phonons with their ground state (8 atoms, 50 k-points): 99 s on 16 vCPUs (AMD EPYC)"}, {"method": "HSE06+D3", "program": "our DFT code", "structure_from": "HSE06+D3", "calculation": "the dielectric response", "qualified_as": {"TO phonon at Γ": "the highest polar mode's", "LO phonon at Γ": "the highest of several in any direction"}, "values": {"highest phonon at Γ with LO–TO splitting": 557, "TO phonon at Γ": 553, "LO phonon at Γ": 557}, "vCPU_hours": 2.3, "longest_run": "Our DFT code, HSE06 DFPT permittivity and Born charges with their ground state (8 atoms, 48 k-points): 6.0 min on 16 vCPUs (AMD EPYC)"}, {"method": "HSEsol", "program": "our DFT code", "structure_from": "HSEsol", "calculation": "lattice dynamics at Γ", "values": {"highest phonon at Γ without LO–TO splitting": 557}, "vCPU_hours": 2.5, "longest_run": "Our DFT code, HSEsol DFPT Γ-point phonons with their ground state (8 atoms, 50 k-points): 9.1 min on 16 vCPUs (AMD EPYC)"}, {"method": "HSEsol", "program": "our DFT code", "structure_from": "HSEsol", "calculation": "the dielectric response", "qualified_as": {"TO phonon at Γ": "the highest polar mode's", "LO phonon at Γ": "the highest of several in any direction"}, "values": {"highest phonon at Γ with LO–TO splitting": 558, "TO phonon at Γ": 554, "LO phonon at Γ": 558}, "vCPU_hours": 9.0, "longest_run": "Our DFT code, HSEsol DFPT permittivity and Born charges with their ground state (8 atoms, 120 k-points): 9.8 min on 32 vCPUs (AMD EPYC)"}, {"method": "PBE0", "program": "our DFT code", "structure_from": "PBE0", "calculation": "lattice dynamics at Γ", "values": {"highest phonon at Γ without LO–TO splitting": 561}, "vCPU_hours": 2.3, "longest_run": "Our DFT code, PBE0 DFPT Γ-point phonons with their ground state (8 atoms, 40 k-points): 8.3 min on 16 vCPUs (AMD EPYC)"}, {"method": "PBE0", "program": "our DFT code", "structure_from": "PBE0", "calculation": "the dielectric response", "qualified_as": {"TO phonon at Γ": "the highest polar mode's", "LO phonon at Γ": "the highest of several in any direction"}, "values": {"highest phonon at Γ with LO–TO splitting": 562, "TO phonon at Γ": 559, "LO phonon at Γ": 562}, "vCPU_hours": 3.5, "longest_run": "Our DFT code, PBE0 DFPT Γ-point phonons with their ground state (8 atoms, 40 k-points): 8.3 min on 16 vCPUs (AMD EPYC)"}, {"method": "r²SCAN0", "program": "our DFT code", "structure_from": "r²SCAN0", "calculation": "lattice dynamics at Γ", "values": {"highest phonon at Γ without LO–TO splitting": 571}, "vCPU_hours": 6.4, "longest_run": "Our DFT code, r²SCAN0 DFPT Γ-point phonons with their ground state (8 atoms, 50 k-points): 24 min on 16 vCPUs (Intel Xeon)"}, {"method": "r²SCAN0", "program": "our DFT code", "structure_from": "r²SCAN0", "calculation": "the dielectric response", "qualified_as": {"TO phonon at Γ": "the highest polar mode's", "LO phonon at Γ": "the highest of several in any direction"}, "values": {"highest phonon at Γ with LO–TO splitting": 571, "TO phonon at Γ": 568, "LO phonon at Γ": 571}, "vCPU_hours": 29, "longest_run": "Our DFT code, r²SCAN0 DFPT permittivity and Born charges with their ground state (8 atoms, 120 k-points): 40 min on 32 vCPUs (Intel Xeon)"}, {"method": "r²SCANh", "program": "our DFT code", "structure_from": "r²SCANh", "calculation": "lattice dynamics at Γ", "values": {"highest phonon at Γ without LO–TO splitting": 555}, "vCPU_hours": 2.3, "longest_run": "Our DFT code, r²SCANh DFPT Γ-point phonons with their ground state (8 atoms, 50 k-points): 8.4 min on 16 vCPUs (AMD EPYC)"}, {"method": "r²SCANh", "program": "our DFT code", "structure_from": "r²SCANh", "calculation": "the dielectric response", "qualified_as": {"TO phonon at Γ": "the highest polar mode's", "LO phonon at Γ": "the highest of several in any direction"}, "values": {"highest phonon at Γ with LO–TO splitting": 555, "TO phonon at Γ": 551, "LO phonon at Γ": 554}, "vCPU_hours": 6.8, "longest_run": "Our DFT code, r²SCANh DFPT Γ-point phonons with their ground state (8 atoms, 50 k-points): 8.4 min on 16 vCPUs (AMD EPYC)"}]}, "without_a_value": [{"methods": ["lattice dynamics at Γ, on AM05 in VASP"], "why": "Our set-up doesn't run it: It has no ground state to start from. The electrons did not reach self-consistency."}], "notes_on_the_results": {"notes_on_several_methods": [{"methods": ["LDA in our DFT code, on the structure from LDA", "BLYP in our DFT code, on the structure from BLYP", "PBEsol in our DFT code, on the structure from PBEsol", "revPBE in our DFT code, on the structure from revPBE", "RPBE in our DFT code, on the structure from RPBE", "revPBE+D3 in our DFT code, on the structure from revPBE+D3", "r²SCAN in our DFT code, on the structure from r²SCAN", "r²SCAN+D3 in our DFT code, on the structure from r²SCAN+D3"], "note": "The k-mesh may be coarse for the vibrations. It wasn't refined further, since a small error in their forces would change the static permittivity by under 4%."}, {"methods": ["BLYP", "revTPSS", "B3LYP"], "note": "Its relaxation moved far from the starting structure, so its bonding may differ from the real crystal's."}, {"methods": ["BLYP", "revPBE", "RPBE", "B3LYP"], "note": "Its layers, chains or molecules are all but unbound in this functional, so its volume probably depends on where the relaxation stopped."}, {"methods": ["revPBE", "RPBE"], "note": "Its relaxed structure has space group Pmmn."}, {"methods": ["B3LYP in our DFT code, on the structure from B3LYP", "HSE06 in our DFT code, on the structure from HSE06", "HSE06+D3 in our DFT code, on the structure from HSE06+D3", "PBE0 in our DFT code, on the structure from PBE0"], "note": "The field's k-mesh was a little too coarse. So the response is corrected by two thirds of the change that r²SCAN shows from that mesh to a converged one, since HSE06's electronic permittivity changed by about that share in our tests."}]}}